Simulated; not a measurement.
{"formula": "B4C", "space_group": "Cm", "property": "permittivity and refractive index", "units": {}, "notes": ["The starting structure is a calculated one from the Materials Project, with 15 atoms in the primitive cell.", "Real boron carbide has mostly B₁₁C icosahedra and C–B–C chains, and is rhombohedral because the C takes different places in different icosahedra. In this ordered monoclinic model it always takes the same.", "A method without structure_from relaxed the crystal itself. Its time sums all of its runs on this crystal, with any search of magnetic orders. A method with structure_from starts from that ground state, whose runs its time leaves out, and so does one with relaxed_again_from, which then relaxes the crystal by its own method. Runs on elements and free atoms, which many crystals share, are mostly left out too. Machines differ, so like runs' times can differ severalfold. K-points are counted before symmetry."], "notes_on_several_methods": [{"methods": ["B3LYP", "HSE06", "HSE06+D3", "HSEsol", "PBE0", "r²SCAN0", "r²SCANh"], "note": "The force constants come from a coarser k-mesh than usual, and are corrected by the change that r²SCAN shows between the two."}], "calculated": {"the local density approximation": [{"method": "LDA", "program": "our DFT code", "structure_from": "LDA", "calculation": "the dielectric response", "qualified_as": {"refractive index": "of the electrons alone, at long wavelengths", "birefringence": "of the electrons alone, at long wavelengths; in size"}, "caution": "Some of these results are doubtful; see the notes after them.", "values": {"static permittivity": 8.31, "electronic permittivity": 7.01, "refractive index": 2.65, "birefringence": 0.0354}, "details": {"static permittivity": "a mean over directions, with 7.45 along a, 8.81 across it in the plane of a and b, and 8.67 normal to that of the calculated Cm cell", "electronic permittivity": "a mean over directions, with 7.02 along a, 7.07 across it in the plane of a and b, and 6.92 normal to that of the calculated Cm cell", "refractive index": "a mean over directions, with 2.65 along a, 2.66 across it in the plane of a and b, and 2.63 normal to that of the calculated Cm cell"}, "vCPU_hours": 0.2, "longest_run": "Our DFT code, LDA DFPT Γ-point phonons, permittivity and Born charges with their ground state (15 atoms, 80 k-points, 96-point k-mesh for the field's response in a reduced basis): 44 s on 16 vCPUs (Intel Xeon)", "notes_on_the_results": {"notes": ["The k-mesh may be coarse for the vibrations. It wasn't refined further, since a small error in their forces would change the static permittivity by under 4%."]}}], "GGAs": [{"method": "BLYP", "program": "our DFT code", "structure_from": "BLYP", "calculation": "the dielectric response", "qualified_as": {"refractive index": "of the electrons alone, at long wavelengths", "birefringence": "of the electrons alone, at long wavelengths; in size"}, "values": {"static permittivity": 7.71, "electronic permittivity": 6.77, "refractive index": 2.6, "birefringence": 0.0504}, "details": {"static permittivity": "a mean over directions, with 7.33 along a, 7.97 across it in the plane of a and b, and 7.82 normal to that of the calculated Cm cell", "electronic permittivity": "a mean over directions, with 6.87 along a, 6.77 across it in the plane of a and b, and 6.67 normal to that of the calculated Cm cell", "refractive index": "a mean over directions, with 2.62 along a, 2.6 across it in the plane of a and b, and 2.58 normal to that of the calculated Cm cell"}, "vCPU_hours": 0.2, "longest_run": "Our DFT code, BLYP DFPT Γ-point phonons, permittivity and Born charges with their ground state (15 atoms, 80 k-points, 96-point k-mesh for the field's response in a reduced basis): 46 s on 16 vCPUs (AMD EPYC)"}, {"method": "PBE", "program": "our DFT code", "structure_from": "PBE", "calculation": "the dielectric response", "qualified_as": {"refractive index": "of the electrons alone, at long wavelengths", "birefringence": "of the electrons alone, at long wavelengths; in size"}, "values": {"static permittivity": 8.17, "electronic permittivity": 7.03, "refractive index": 2.65, "birefringence": 0.0417}, "details": {"static permittivity": "a mean over directions, with 7.52 along a, 8.58 across it in the plane of a and b, and 8.42 normal to that of the calculated Cm cell", "electronic permittivity": "a mean over directions, with 7.09 along a, 7.07 across it in the plane of a and b, and 6.93 normal to that of the calculated Cm cell", "refractive index": "a mean over directions, with 2.66 along a, 2.66 across it in the plane of a and b, and 2.63 normal to that of the calculated Cm cell"}, "vCPU_hours": 0.36, "longest_run": "Our DFT code, PBE DFPT Γ-point phonons, permittivity and Born charges with their ground state (15 atoms, 80 k-points, 96-point k-mesh for the field's response in a reduced basis): 81 s on 16 vCPUs (Intel Xeon)"}, {"method": "PBEsol", "program": "our DFT code", "structure_from": "PBEsol", "calculation": "the dielectric response", "qualified_as": {"refractive index": "of the electrons alone, at long wavelengths", "birefringence": "of the electrons alone, at long wavelengths; in size"}, "caution": "Some of these results are doubtful; see the notes after them.", "values": {"static permittivity": 8.41, "electronic permittivity": 7.13, "refractive index": 2.67, "birefringence": 0.0368}, "details": {"static permittivity": "a mean over directions, with 7.6 along a, 8.89 across it in the plane of a and b, and 8.73 normal to that of the calculated Cm cell", "electronic permittivity": "a mean over directions, with 7.16 along a, 7.2 across it in the plane of a and b, and 7.03 normal to that of the calculated Cm cell", "refractive index": "a mean over directions, with 2.68 along a, 2.68 across it in the plane of a and b, and 2.65 normal to that of the calculated Cm cell"}, "vCPU_hours": 0.55, "longest_run": "Our DFT code, PBEsol DFPT Γ-point phonons, permittivity and Born charges with their ground state (15 atoms, 80 k-points, 96-point k-mesh for the field's response in a reduced basis): 2.0 min on 16 vCPUs (AMD EPYC)", "notes_on_the_results": {"notes": ["The k-mesh may be coarse for the vibrations. It wasn't refined further, since a small error in their forces would change the static permittivity by under 4%."]}}, {"method": "revPBE", "program": "our DFT code", "structure_from": "revPBE", "calculation": "the dielectric response", "qualified_as": {"refractive index": "of the electrons alone, at long wavelengths", "birefringence": "of the electrons alone, at long wavelengths; in size"}, "values": {"static permittivity": 8.17, "electronic permittivity": 7.05, "refractive index": 2.66, "birefringence": 0.0441}, "details": {"static permittivity": "a mean over directions, with 7.56 along a, 8.55 across it in the plane of a and b, and 8.39 normal to that of the calculated Cm cell", "electronic permittivity": "a mean over directions, with 7.12 along a, 7.09 across it in the plane of a and b, and 6.95 normal to that of the calculated Cm cell", "refractive index": "a mean over directions, with 2.67 along a, 2.66 across it in the plane of a and b, and 2.64 normal to that of the calculated Cm cell"}, "vCPU_hours": 0.24, "longest_run": "Our DFT code, revPBE DFPT Γ-point phonons, permittivity and Born charges with their ground state (15 atoms, 80 k-points, 96-point k-mesh for the field's response in a reduced basis): 55 s on 16 vCPUs (Intel Xeon)"}, {"method": "RPBE", "program": "our DFT code", "structure_from": "RPBE", "calculation": "the dielectric response", "qualified_as": {"refractive index": "of the electrons alone, at long wavelengths", "birefringence": "of the electrons alone, at long wavelengths; in size"}, "values": {"static permittivity": 8.15, "electronic permittivity": 7.05, "refractive index": 2.66, "birefringence": 0.0449}, "details": {"static permittivity": "a mean over directions, with 7.57 along a, 8.53 across it in the plane of a and b, and 8.37 normal to that of the calculated Cm cell", "electronic permittivity": "a mean over directions, with 7.12 along a, 7.09 across it in the plane of a and b, and 6.94 normal to that of the calculated Cm cell", "refractive index": "a mean over directions, with 2.67 along a, 2.66 across it in the plane of a and b, and 2.63 normal to that of the calculated Cm cell"}, "vCPU_hours": 0.28, "longest_run": "Our DFT code, RPBE DFPT Γ-point phonons, permittivity and Born charges with their ground state (15 atoms, 80 k-points, 96-point k-mesh for the field's response in a reduced basis): 64 s on 16 vCPUs (Intel Xeon)"}], "GGAs with dispersion forces": [{"method": "PBE+D3", "program": "our DFT code", "structure_from": "PBE+D3", "calculation": "the dielectric response", "qualified_as": {"refractive index": "of the electrons alone, at long wavelengths", "birefringence": "of the electrons alone, at long wavelengths; in size"}, "values": {"static permittivity": 8.25, "electronic permittivity": 7.03, "refractive index": 2.65, "birefringence": 0.0383}, "details": {"static permittivity": "a mean over directions, with 7.51 along a, 8.7 across it in the plane of a and b, and 8.54 normal to that of the calculated Cm cell", "electronic permittivity": "a mean over directions, with 7.08 along a, 7.09 across it in the plane of a and b, and 6.94 normal to that of the calculated Cm cell", "refractive index": "a mean over directions, with 2.66 along a, 2.66 across it in the plane of a and b, and 2.63 normal to that of the calculated Cm cell"}, "vCPU_hours": 0.52, "longest_run": "Our DFT code, PBE+D3 DFPT Γ-point phonons, permittivity and Born charges with their ground state (15 atoms, 80 k-points, 96-point k-mesh for the field's response in a reduced basis): 1.9 min on 16 vCPUs (Intel Xeon)"}, {"method": "revPBE+D3", "program": "our DFT code", "structure_from": "revPBE+D3", "calculation": "the dielectric response", "qualified_as": {"refractive index": "of the electrons alone, at long wavelengths", "birefringence": "of the electrons alone, at long wavelengths; in size"}, "caution": "Some of these results are doubtful; see the notes after them.", "values": {"static permittivity": 8.34, "electronic permittivity": 7.07, "refractive index": 2.66, "birefringence": 0.0373}, "details": {"static permittivity": "a mean over directions, with 7.53 along a, 8.82 across it in the plane of a and b, and 8.66 normal to that of the calculated Cm cell", "electronic permittivity": "a mean over directions, with 7.1 along a, 7.13 across it in the plane of a and b, and 6.97 normal to that of the calculated Cm cell", "refractive index": "a mean over directions, with 2.67 along a, 2.67 across it in the plane of a and b, and 2.64 normal to that of the calculated Cm cell"}, "vCPU_hours": 0.24, "longest_run": "Our DFT code, revPBE+D3 DFPT Γ-point phonons, permittivity and Born charges with their ground state (15 atoms, 80 k-points, 96-point k-mesh for the field's response in a reduced basis): 53 s on 16 vCPUs (Intel Xeon)", "notes_on_the_results": {"notes": ["The k-mesh may be coarse for the vibrations. It wasn't refined further, since a small error in their forces would change the static permittivity by under 4%."]}}], "meta-GGAs": [{"method": "r²SCAN", "program": "our DFT code", "structure_from": "r²SCAN", "calculation": "the dielectric response", "qualified_as": {"refractive index": "of the electrons alone, at long wavelengths", "birefringence": "of the electrons alone, at long wavelengths; in size"}, "values": {"static permittivity": 7.82, "electronic permittivity": 6.77, "refractive index": 2.6, "birefringence": 0.0398}, "details": {"static permittivity": "a mean over directions, with 7.25 along a, 8.2 across it in the plane of a and b, and 8 normal to that of the calculated Cm cell", "electronic permittivity": "a mean over directions, with 6.83 along a, 6.82 across it in the plane of a and b, and 6.68 normal to that of the calculated Cm cell", "refractive index": "a mean over directions, with 2.61 along a, 2.61 across it in the plane of a and b, and 2.58 normal to that of the calculated Cm cell"}, "vCPU_hours": 0.63, "longest_run": "Our DFT code, r²SCAN DFPT Γ-point phonons, permittivity and Born charges with their ground state (15 atoms, 80 k-points, 96-point k-mesh for the field's response in a reduced basis, 288-point k-mesh for the sum of the electric susceptibility): 2.4 min on 16 vCPUs (AMD EPYC)"}, {"method": "r²SCAN", "program": "VASP 6.6.1", "structure_from": "r²SCAN", "calculation": "the dielectric response", "qualified_as": {"refractive index": "of the electrons alone, at long wavelengths", "birefringence": "of the electrons alone, at long wavelengths; in size"}, "notes": ["VASP calculated the response to a field from finite fields, and the vibrations at Γ from displacements in r²SCAN, for the crystal as our DFT code relaxed it."], "values": {"static permittivity": 7.78, "electronic permittivity": 6.76, "refractive index": 2.6, "birefringence": 0.0375}, "details": {"static permittivity": "a mean over directions, with 7.22 along a, 8.15 across it in the plane of a and b, and 7.96 normal to that of the calculated Cm cell", "electronic permittivity": "a mean over directions, with 6.81 along a, 6.8 across it in the plane of a and b, and 6.66 normal to that of the calculated Cm cell", "refractive index": "a mean over directions, with 2.61 along a, 2.61 across it in the plane of a and b, and 2.58 normal to that of the calculated Cm cell"}}, {"method": "r²SCAN", "program": "our DFT code", "structure_from": "r²SCAN+rVV10", "calculation": "the dielectric response", "qualified_as": {"refractive index": "of the electrons alone, at long wavelengths", "birefringence": "of the electrons alone, at long wavelengths; in size"}, "values": {"electronic permittivity": 6.78, "refractive index": 2.6, "birefringence": 0.0395}, "details": {"electronic permittivity": "a mean over directions, with 6.84 along a, 6.83 across it in the plane of a and b, and 6.68 normal to that of the calculated Cm cell", "refractive index": "a mean over directions, with 2.61 along a, 2.61 across it in the plane of a and b, and 2.59 normal to that of the calculated Cm cell"}, "vCPU_hours": 2.6, "longest_run": "Our DFT code, r²SCAN+rVV10 finite-difference Γ-point phonons with their ground state (15 atoms, 80 k-points): 8.3 min on 16 vCPUs (Intel Xeon)", "time_is_shared_with": ["r²SCAN+rVV10"]}, {"method": "r²SCAN", "program": "our DFT code", "structure_from": "r²SCAN+D4", "calculation": "the dielectric response", "qualified_as": {"refractive index": "of the electrons alone, at long wavelengths", "birefringence": "of the electrons alone, at long wavelengths; in size"}, "values": {"electronic permittivity": 6.77, "refractive index": 2.6, "birefringence": 0.0401}, "details": {"electronic permittivity": "a mean over directions, with 6.83 along a, 6.8 across it in the plane of a and b, and 6.67 normal to that of the calculated Cm cell", "refractive index": "a mean over directions, with 2.61 along a, 2.61 across it in the plane of a and b, and 2.58 normal to that of the calculated Cm cell"}, "vCPU_hours": 0.51, "longest_run": "Our DFT code, r²SCAN+D4 finite-difference Γ-point phonons with their ground state (15 atoms, 80 k-points): 80 s on 16 vCPUs (Intel Xeon)", "time_is_shared_with": ["r²SCAN+D4"]}, {"method": "r²SCAN+D3", "program": "our DFT code", "structure_from": "r²SCAN+D3", "calculation": "the dielectric response", "qualified_as": {"refractive index": "of the electrons alone, at long wavelengths", "birefringence": "of the electrons alone, at long wavelengths; in size"}, "values": {"static permittivity": 7.84, "electronic permittivity": 6.77, "refractive index": 2.6, "birefringence": 0.0382}, "details": {"static permittivity": "a mean over directions, with 7.24 along a, 8.24 across it in the plane of a and b, and 8.04 normal to that of the calculated Cm cell", "electronic permittivity": "a mean over directions, with 6.83 along a, 6.82 across it in the plane of a and b, and 6.68 normal to that of the calculated Cm cell", "refractive index": "a mean over directions, with 2.61 along a, 2.61 across it in the plane of a and b, and 2.58 normal to that of the calculated Cm cell"}, "vCPU_hours": 0.59, "longest_run": "Our DFT code, r²SCAN+D3 DFPT Γ-point phonons, permittivity and Born charges with their ground state (15 atoms, 80 k-points, 96-point k-mesh for the field's response in a reduced basis): 2.2 min on 16 vCPUs (Intel Xeon)"}, {"method": "r²SCAN+D4", "program": "our DFT code", "structure_from": "r²SCAN+D4", "calculation": "the dielectric response", "values": {"static permittivity": 7.81}, "details": {"static permittivity": "a mean over directions, with 7.26 along a, 8.16 across it in the plane of a and b, and 8 normal to that of the calculated Cm cell"}, "vCPU_hours": 0.51, "longest_run": "Our DFT code, r²SCAN+D4 finite-difference Γ-point phonons with their ground state (15 atoms, 80 k-points): 80 s on 16 vCPUs (Intel Xeon)", "time_is_shared_with": ["r²SCAN"]}, {"method": "r²SCAN+rVV10", "program": "our DFT code", "structure_from": "r²SCAN+rVV10", "calculation": "the dielectric response", "values": {"static permittivity": 7.84}, "details": {"static permittivity": "a mean over directions, with 7.26 along a, 8.23 across it in the plane of a and b, and 8.03 normal to that of the calculated Cm cell"}, "vCPU_hours": 2.6, "longest_run": "Our DFT code, r²SCAN+rVV10 finite-difference Γ-point phonons with their ground state (15 atoms, 80 k-points): 8.3 min on 16 vCPUs (Intel Xeon)", "time_is_shared_with": ["r²SCAN"]}], "hybrid functionals": [{"method": "B3LYP", "program": "our DFT code", "structure_from": "B3LYP", "calculation": "the dielectric response", "qualified_as": {"refractive index": "of the electrons alone, at long wavelengths", "birefringence": "of the electrons alone, at long wavelengths; in size"}, "values": {"static permittivity": 7.21, "electronic permittivity": 6.3, "refractive index": 2.51, "birefringence": 0.0383}, "details": {"static permittivity": "a mean over directions, with 6.8 along a, 7.48 across it in the plane of a and b, and 7.34 normal to that of the calculated Cm cell", "electronic permittivity": "a mean over directions, with 6.37 along a, 6.32 across it in the plane of a and b, and 6.22 normal to that of the calculated Cm cell", "refractive index": "a mean over directions, with 2.52 along a, 2.51 across it in the plane of a and b, and 2.49 normal to that of the calculated Cm cell"}, "vCPU_hours": 10, "longest_run": "Our DFT code, B3LYP DFPT Γ-point phonons with their ground state (15 atoms, 36 k-points): 27 min on 16 vCPUs (Intel Xeon)"}, {"method": "HSE06", "program": "our DFT code", "structure_from": "HSE06", "calculation": "the dielectric response", "qualified_as": {"refractive index": "of the electrons alone, at long wavelengths", "birefringence": "of the electrons alone, at long wavelengths; in size"}, "values": {"static permittivity": 7.56, "electronic permittivity": 6.5, "refractive index": 2.55, "birefringence": 0.0347}, "details": {"static permittivity": "a mean over directions, with 6.95 along a, 7.94 across it in the plane of a and b, and 7.78 normal to that of the calculated Cm cell", "electronic permittivity": "a mean over directions, with 6.54 along a, 6.55 across it in the plane of a and b, and 6.41 normal to that of the calculated Cm cell", "refractive index": "a mean over directions, with 2.56 along a, 2.56 across it in the plane of a and b, and 2.53 normal to that of the calculated Cm cell"}, "vCPU_hours": 12, "longest_run": "Our DFT code, HSE06 DFPT permittivity and Born charges with their ground state (15 atoms, 105 k-points, 288-point k-mesh for the field's response in a reduced basis, 3×3×3 k-mesh for the exact exchange in that response): 14 min on 32 vCPUs (AMD EPYC)"}, {"method": "HSE06+D3", "program": "our DFT code", "structure_from": "HSE06+D3", "calculation": "the dielectric response", "qualified_as": {"refractive index": "of the electrons alone, at long wavelengths", "birefringence": "of the electrons alone, at long wavelengths; in size"}, "values": {"static permittivity": 7.62, "electronic permittivity": 6.5, "refractive index": 2.55, "birefringence": 0.032}, "details": {"static permittivity": "a mean over directions, with 6.94 along a, 8.04 across it in the plane of a and b, and 7.88 normal to that of the calculated Cm cell", "electronic permittivity": "a mean over directions, with 6.54 along a, 6.56 across it in the plane of a and b, and 6.42 normal to that of the calculated Cm cell", "refractive index": "a mean over directions, with 2.56 along a, 2.56 across it in the plane of a and b, and 2.53 normal to that of the calculated Cm cell"}, "vCPU_hours": 22, "longest_run": "Our DFT code, HSE06 DFPT permittivity and Born charges with their ground state (15 atoms, 105 k-points, 288-point k-mesh for the field's response in a reduced basis, 3×3×3 k-mesh for the exact exchange in that response): 32 min on 32 vCPUs (Intel Xeon)"}, {"method": "HSEsol", "program": "our DFT code", "structure_from": "HSEsol", "calculation": "the dielectric response", "qualified_as": {"refractive index": "of the electrons alone, at long wavelengths", "birefringence": "of the electrons alone, at long wavelengths; in size"}, "values": {"static permittivity": 7.65, "electronic permittivity": 6.54, "refractive index": 2.56, "birefringence": 0.0323}, "details": {"static permittivity": "a mean over directions, with 6.98 along a, 8.07 across it in the plane of a and b, and 7.91 normal to that of the calculated Cm cell", "electronic permittivity": "a mean over directions, with 6.57 along a, 6.59 across it in the plane of a and b, and 6.45 normal to that of the calculated Cm cell", "refractive index": "a mean over directions, with 2.56 along a, 2.57 across it in the plane of a and b, and 2.54 normal to that of the calculated Cm cell"}, "vCPU_hours": 20, "longest_run": "Our DFT code, HSEsol DFPT Γ-point phonons with their ground state (15 atoms, 36 k-points): 25 min on 16 vCPUs (Intel Xeon)"}, {"method": "PBE0", "program": "our DFT code", "structure_from": "PBE0", "calculation": "the dielectric response", "qualified_as": {"refractive index": "of the electrons alone, at long wavelengths", "birefringence": "of the electrons alone, at long wavelengths; in size"}, "values": {"static permittivity": 7.47, "electronic permittivity": 6.42, "refractive index": 2.53, "birefringence": 0.0315}, "details": {"static permittivity": "a mean over directions, with 6.86 along a, 7.84 across it in the plane of a and b, and 7.7 normal to that of the calculated Cm cell", "electronic permittivity": "a mean over directions, with 6.45 along a, 6.46 across it in the plane of a and b, and 6.34 normal to that of the calculated Cm cell", "refractive index": "a mean over directions, with 2.54 along a, 2.54 across it in the plane of a and b, and 2.52 normal to that of the calculated Cm cell"}, "vCPU_hours": 6.2, "longest_run": "Our DFT code, PBE0 DFPT Γ-point phonons with their ground state (15 atoms, 36 k-points): 16 min on 16 vCPUs (AMD EPYC)"}, {"method": "r²SCAN with independent particles and HSE06's gap", "program": "our DFT code", "structure_from": "r²SCAN", "calculation": "an absorption spectrum", "qualified_as": {"electronic permittivity": "a mean over directions"}, "values": {"electronic permittivity": 6.64}, "vCPU_hours": 0.21, "longest_run": "Our DFT code, r²SCAN single point with independent-particle optics (15 atoms, 150 k-points, 32 empty bands): 1.8 min on 4 vCPUs (Intel Xeon)", "time_is_shared_with": ["r²SCAN with independent particles and HSE06's gap, at 589 nm", "r²SCAN with independent particles and HSE06's gap, at long wavelengths"]}, {"method": "r²SCAN with independent particles and HSE06's gap, at 589 nm", "program": "our DFT code", "structure_from": "r²SCAN", "calculation": "an absorption spectrum", "qualified_as": {"refractive index": "a mean over directions", "birefringence": "in size"}, "values": {"refractive index": 2.66, "birefringence": 0.0557}, "vCPU_hours": 0.21, "longest_run": "Our DFT code, r²SCAN single point with independent-particle optics (15 atoms, 150 k-points, 32 empty bands): 1.8 min on 4 vCPUs (Intel Xeon)", "time_is_shared_with": ["r²SCAN with independent particles and HSE06's gap", "r²SCAN with independent particles and HSE06's gap, at long wavelengths"]}, {"method": "r²SCAN with independent particles and HSE06's gap, at long wavelengths", "program": "our DFT code", "structure_from": "r²SCAN", "calculation": "an absorption spectrum", "qualified_as": {"refractive index": "a mean over directions", "birefringence": "in size"}, "values": {"refractive index": 2.58, "birefringence": 0.0512}, "vCPU_hours": 0.21, "longest_run": "Our DFT code, r²SCAN single point with independent-particle optics (15 atoms, 150 k-points, 32 empty bands): 1.8 min on 4 vCPUs (Intel Xeon)", "time_is_shared_with": ["r²SCAN with independent particles and HSE06's gap", "r²SCAN with independent particles and HSE06's gap, at 589 nm"]}, {"method": "r²SCAN0", "program": "our DFT code", "structure_from": "r²SCAN0", "calculation": "the dielectric response", "qualified_as": {"refractive index": "of the electrons alone, at long wavelengths", "birefringence": "of the electrons alone, at long wavelengths; in size"}, "values": {"static permittivity": 7.34, "electronic permittivity": 6.33, "refractive index": 2.52, "birefringence": 0.0296}, "details": {"static permittivity": "a mean over directions, with 6.77 along a, 7.71 across it in the plane of a and b, and 7.54 normal to that of the calculated Cm cell", "electronic permittivity": "a mean over directions, with 6.36 along a, 6.37 across it in the plane of a and b, and 6.25 normal to that of the calculated Cm cell", "refractive index": "a mean over directions, with 2.52 along a, 2.52 across it in the plane of a and b, and 2.5 normal to that of the calculated Cm cell"}, "vCPU_hours": 5.8, "longest_run": "Our DFT code, r²SCAN0 DFPT Γ-point phonons with their ground state (15 atoms, 36 k-points): 12 min on 16 vCPUs (AMD EPYC)"}, {"method": "r²SCANh", "program": "our DFT code", "structure_from": "r²SCANh", "calculation": "the dielectric response", "qualified_as": {"refractive index": "of the electrons alone, at long wavelengths", "birefringence": "of the electrons alone, at long wavelengths; in size"}, "values": {"static permittivity": 7.58, "electronic permittivity": 6.56, "refractive index": 2.56, "birefringence": 0.0328}, "details": {"static permittivity": "a mean over directions, with 7.01 along a, 7.95 across it in the plane of a and b, and 7.79 normal to that of the calculated Cm cell", "electronic permittivity": "a mean over directions, with 6.6 along a, 6.6 across it in the plane of a and b, and 6.48 normal to that of the calculated Cm cell", "refractive index": "a mean over directions, with 2.57 along a, 2.57 across it in the plane of a and b, and 2.54 normal to that of the calculated Cm cell"}, "vCPU_hours": 5.1, "longest_run": "Our DFT code, r²SCANh DFPT Γ-point phonons with their ground state (15 atoms, 36 k-points): 9.8 min on 16 vCPUs (Intel Xeon)"}]}}